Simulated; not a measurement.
{"material": "amorphous Nb₀.₈Hf₀.₂O₂.₄ on Ge", "family": "amorphous insulators on silicon, germanium and other cubic channels", "design": {"channel": "Ge", "host": "Nb", "guest": "Hf", "share": 0.2, "nitrogen": 0}, "what": "one periodic stack of amorphous Nb₀.₈Hf₀.₂O₂.₄ and Ge(001), with two interfaces", "formula": "Hf7Nb28Ge88O100", "method": "A stack is periodic, with two abrupt interfaces on Ge(001), and has no native oxide, interlayer, hydrogen or fixed charge. The insulator has just enough extra anions to take the electrons of the faces' cut bonds. The insulator was melted and quenched between the faces by the learned potential PET-MAD, with every mass set to 25 u, under restraints that keep the channel whole, its back bonds free of anions, the anions apart and the film unpolarised. Then r²SCAN relaxed it for up to about eight steps at one k-point, with the channel's inner planes held, and lined up the two sides by the potentials at their atoms. The insulator's edges are medians over 6 cells of the glass alone, which PET-MAD quenched and r²SCAN relaxed. They are from PBE0 with 1/ε∞ of exact exchange, in one snapshot of PET-MAD's zero-point and 300 K vibrations. The channel's edges are HSE06's at r²SCAN's lattice, with the valence edge raised as spin–orbit coupling raises r²SCAN's. The code is our DFT code, but for the channel's lattice and spin–orbit shift and the glass's ε∞, which are VASP's.", "check_against_measurements": {"summary": "This method failed its check, against internal photoemission from one group on 12 channels and photoemission from seven groups on silicon. Between channels, a change in the insulator's conduction edge over the channel's valence edge was 0.68 eV off (root mean square), where 0.5 was allowed and predicting no change gives 0.70. A change of insulator was 0.69 eV off for electrons, against 0.64, and 0.87 for holes, against 0.92. Without silica, both were about twice as far off as predicting no change. Against internal photoemission, the conduction edges of insulators other than silica lay 0.5 eV too low on silicon, on average, and 0.5 eV too high on germanium. Barriers for holes were 0.7 eV too high on average, and Al₂O₃'s and HfO₂'s on silicon 0.9 to 2.3 eV too high. Nine of the alloy channels weren't compared, SiGe among them. The channel's gap, which the barrier for electrons subtracts, is unchecked, as are the density, the permittivity and the bonds.", "properties": {}}, "caveats": ["The potential feels no long-range field, and it sets where the ions near the interface end up, and so the interface's dipole. Melting eight pairs again in r²SCAN moved their mean barriers by up to 0.7 eV, and the standard errors leave that out.", "A stack has a gap if r²SCAN gives it over 0.3 eV at its one k-point. The others are averaged in, and the mean is unsound if they are the majority.", "By our own rule, a cell is partly crystallised if its cations' strongest Bragg peak is over half a perfect crystal's. Glassy ones have 0.15 to 0.4 of it, and some lie between.", "The hybrid's gaps of these glasses can miss those of real films by about 2 eV either way. Silica's is 9.9 eV against a measured 8.9 (Afanas'ev and Stesmans, 2000)."], "this_stack": {"electron_barrier_ev": 1.623, "hole_barrier_ev": 2.897, "r2scan_gap_at_one_k_point_ev": 0.266}, "mean_of_all_stacks": {"electron_barrier_ev": 1.115, "hole_barrier_ev": 3.405, "percent_with_a_gap": 90.0}, "partly_crystallised": false, "strongest_bragg_peak_of_the_cations": 0.202, "mean_atom_of_the_channel_faces": {"bonds_to_insulator_anions": 2.062, "bonds_to_insulator_cations": 0.0, "bonds_along_the_face": 0.0, "share_with_under_four_bonds": 0.062}, "largest_force_left_ev_angstrom": 0.525, "quench_ps": 13.8, "structure_from_learned_potential": {"lattice_angstrom": [[11.361, 0.0, 0.0], [0.0, 11.361, 0.0], [0.0, 0.0, 38.593]], "sites_fractional": [["Ge", 0.0348, 0.0199, 0.367], ["Ge", 0.2478, 0.2245, 0.3674], ["Ge", 0.968, 0.489, 0.3689], ["Ge", 0.2588, 0.7739, 0.3635], ["Ge", 0.4711, 0.9762, 0.3668], ["Ge", 0.75, 0.2889, 0.3687], ["Ge", 0.518, 0.516, 0.3789], ["Ge", 0.7409, 0.7221, 0.3668], ["Ge", 0.1261, 0.3768, 0.3362], ["Ge", 0.3763, 0.1195, 0.3275], ["Ge", 0.1267, 0.8836, 0.326], ["Ge", 0.3809, 0.6205, 0.3351], ["Ge", 0.6141, 0.3931, 0.3303], ["Ge", 0.8715, 0.1318, 0.3372], ["Ge", 0.6264, 0.8716, 0.3338], ["Ge", 0.8716, 0.619, 0.3269], ["Ge", 0.9996, 0.2512, 0.2974], ["Ge", 0.2522, 0.002, 0.291], ["Ge", 0.9994, 0.7505, 0.2938], ["Ge", 0.2507, 0.5014, 0.2974], ["Ge", 0.503, 0.2526, 0.2948], ["Ge", 0.752, 0.0023, 0.2978], ["Ge", 0.4993, 0.7486, 0.296], ["Ge", 0.7466, 0.4976, 0.292], ["Ge", 0.125, 0.125, 0.2576], ["Ge", 0.375, 0.375, 0.2576], ["Ge", 0.125, 0.625, 0.2576], ["Ge", 0.375, 0.875, 0.2576], ["Ge", 0.625, 0.125, 0.2576], ["Ge", 0.875, 0.375, 0.2576], ["Ge", 0.625, 0.625, 0.2576], ["Ge", 0.875, 0.875, 0.2576], ["Ge", 0.0, 0.0, 0.2208], ["Ge", 0.25, 0.25, 0.2208], ["Ge", 0.0, 0.5, 0.2208], ["Ge", 0.25, 0.75, 0.2208], ["Ge", 0.5, 0.0, 0.2208], ["Ge", 0.75, 0.25, 0.2208], ["Ge", 0.5, 0.5, 0.2208], ["Ge", 0.75, 0.75, 0.2208], ["Ge", 0.125, 0.375, 0.184], ["Ge", 0.375, 0.125, 0.184], ["Ge", 0.125, 0.875, 0.184], ["Ge", 0.375, 0.625, 0.184], ["Ge", 0.625, 0.375, 0.184], ["Ge", 0.875, 0.125, 0.184], ["Ge", 0.625, 0.875, 0.184], ["Ge", 0.875, 0.625, 0.184], ["Ge", 0.0, 0.25, 0.1472], ["Ge", 0.25, 0.0, 0.1472], ["Ge", 0.0, 0.75, 0.1472], ["Ge", 0.25, 0.5, 0.1472], ["Ge", 0.5, 0.25, 0.1472], ["Ge", 0.75, 0.0, 0.1472], ["Ge", 0.5, 0.75, 0.1472], ["Ge", 0.75, 0.5, 0.1472], ["Ge", 0.125, 0.125, 0.1104], ["Ge", 0.375, 0.375, 0.1104], ["Ge", 0.125, 0.625, 0.1104], ["Ge", 0.375, 0.875, 0.1104], ["Ge", 0.625, 0.125, 0.1104], ["Ge", 0.875, 0.375, 0.1104], ["Ge", 0.625, 0.625, 0.1104], ["Ge", 0.875, 0.875, 0.1104], ["Ge", 0.9979, 0.0043, 0.0726], ["Ge", 0.2548, 0.2477, 0.0721], ["Ge", 0.9946, 0.5025, 0.0734], ["Ge", 0.2531, 0.7487, 0.0749], ["Ge", 0.5, 0.9994, 0.0733], ["Ge", 0.7526, 0.251, 0.0739], ["Ge", 0.5072, 0.4983, 0.073], ["Ge", 0.7481, 0.751, 0.0705], ["Ge", 0.1304, 0.383, 0.039], ["Ge", 0.3837, 0.1245, 0.0344], ["Ge", 0.1251, 0.8731, 0.0399], ["Ge", 0.3962, 0.6436, 0.0388], ["Ge", 0.6567, 0.3966, 0.0362], ["Ge", 0.885, 0.1414, 0.0351], ["Ge", 0.6177, 0.8784, 0.0336], ["Ge", 0.8619, 0.6118, 0.0325], ["Ge", 0.9948, 0.2929, 0.9983], ["Ge", 0.2589, 0.9802, 0.0018], ["Ge", 0.0237, 0.7248, 0.0033], ["Ge", 0.2474, 0.53, 0.0077], ["Ge", 0.5385, 0.249, 0.005], ["Ge", 0.7361, 0.0311, 0.0022], ["Ge", 0.4763, 0.7836, 0.9868], ["Ge", 0.7881, 0.4869, 0.9766], ["Nb", 0.3211, 0.1613, 0.7928], ["O", 0.2345, 0.2876, 0.68], ["Hf", 0.7647, 0.4778, 0.895], ["O", 0.9343, 0.7466, 0.8233], ["O", 0.2459, 0.0117, 0.7136], ["O", 0.8961, 0.1268, 0.5573], ["O", 0.4392, 0.9797, 0.6627], ["O", 0.6672, 0.3355, 0.881], ["O", 0.626, 0.1012, 0.5315], ["O", 0.8618, 0.4219, 0.8385], ["O", 0.7323, 0.3792, 0.9461], ["O", 0.0687, 0.0636, 0.6179], ["O", 0.4012, 0.3996, 0.6336], ["Nb", 0.4976, 0.4477, 0.8707], ["Nb", 0.7883, 0.108, 0.5202], ["Hf", 0.5792, 0.6204, 0.8097], ["Nb", 0.0171, 0.3434, 0.8685], ["O", 0.2598, 0.5155, 0.8079], ["O", 0.0525, 0.7104, 0.7042], ["O", 0.1697, 0.0493, 0.972], ["O", 0.0327, 0.3093, 0.8131], ["O", 0.4199, 0.9533, 0.8782], ["Nb", 0.0319, 0.1827, 0.7364], ["O", 0.472, 0.887, 0.7365], ["Nb", 0.2874, 0.8567, 0.8689], ["O", 0.5891, 0.1174, 0.8541], ["O", 0.0813, 0.9101, 0.7994], ["O", 0.9958, 0.0408, 0.9158], ["Nb", 0.9567, 0.6834, 0.9175], ["O", 0.0215, 0.1813, 0.6885], ["O", 0.3029, 0.3205, 0.7781], ["O", 0.3444, 0.4676, 0.8892], ["O", 0.2227, 0.5497, 0.6738], ["O", 0.8126, 0.5874, 0.9391], ["Nb", 0.648, 0.9623, 0.9279], ["Nb", 0.32, 0.4229, 0.6763], ["O", 0.7013, 0.9218, 0.8846], ["O", 0.895, 0.2138, 0.7626], ["O", 0.6541, 0.2595, 0.4037], ["O", 0.996, 0.5853, 0.4039], ["O", 0.3388, 0.8106, 0.8257], ["Nb", 0.1639, 0.9537, 0.7573], ["O", 0.4382, 0.5788, 0.8421], ["O", 0.4134, 0.4438, 0.7153], ["O", 0.3538, 0.2616, 0.3993], ["O", 0.5461, 0.4867, 0.7799], ["Nb", 0.4232, 0.8258, 0.7799], ["O", 0.5365, 0.1844, 0.6169], ["O", 0.1661, 0.134, 0.7709], ["O", 0.33, 0.1589, 0.8408], ["O", 0.9308, 0.4296, 0.9864], ["Hf", 0.6244, 0.2503, 0.9252], ["O", 0.8383, 0.76, 0.4006], ["O", 0.5307, 0.0836, 0.9249], ["O", 0.4182, 0.2621, 0.5552], ["O", 0.8913, 0.2052, 0.8566], ["O", 0.0097, 0.7761, 0.4628], ["O", 0.1652, 0.6545, 0.9865], ["O", 0.4671, 0.2762, 0.8978], ["O", 0.1062, 0.4777, 0.8579], ["O", 0.2116, 0.5426, 0.745], ["O", 0.2085, 0.8635, 0.9225], ["Nb", 0.881, 0.5909, 0.8216], ["O", 0.043, 0.2462, 0.9582], ["O", 0.0703, 0.0271, 0.4726], ["O", 0.962, 0.8148, 0.8933], ["O", 0.3026, 0.7686, 0.6834], ["O", 0.1652, 0.9614, 0.8609], ["O", 0.4073, 0.6687, 0.957], ["Nb", 0.0504, 0.0681, 0.5697], ["Nb", 0.4096, 0.255, 0.6061], ["O", 0.9681, 0.7606, 0.9622], ["O", 0.5026, 0.3202, 0.9643], ["O", 0.9871, 0.5407, 0.788], ["Nb", 0.0305, 0.8639, 0.8432], ["O", 0.3258, 0.9898, 0.7828], ["O", 0.3625, 0.8753, 0.3811], ["O", 0.4898, 0.1636, 0.7819], ["O", 0.5696, 0.5431, 0.9886], ["O", 0.0914, 0.3338, 0.7419], ["O", 0.9221, 0.3951, 0.9035], ["Hf", 0.2532, 0.5796, 0.8565], ["O", 0.1508, 0.1612, 0.552], ["O", 0.4923, 0.3396, 0.8322], ["O", 0.7452, 0.1243, 0.91], ["O", 0.8961, 0.972, 0.8482], ["O", 0.3257, 0.7034, 0.8945], ["O", 0.7527, 0.125, 0.8143], ["O", 0.8046, 0.2191, 0.491], ["Nb", 0.1953, 0.6728, 0.7116], ["O", 0.6341, 0.6255, 0.3837], ["O", 0.7097, 0.3276, 0.7967], ["Nb", 0.0017, 0.9164, 0.4939], ["O", 0.116, 0.6319, 0.9192], ["O", 0.5642, 0.5047, 0.9163], ["Nb", 0.7763, 0.0685, 0.8629], ["Hf", 0.3823, 0.4851, 0.7654], ["O", 0.4848, 0.2145, 0.4727], ["Nb", 0.8594, 0.2675, 0.8092], ["O", 0.6446, 0.1502, 0.9832], ["Hf", 0.1233, 0.4354, 0.7829], ["Nb", 0.1268, 0.1982, 0.6468], ["O", 0.1163, 0.2407, 0.8899], ["Nb", 0.469, 0.4968, 0.9566], ["O", 0.5083, 0.0472, 0.4057], ["Nb", 0.3688, 0.9146, 0.6968], ["O", 0.842, 0.9655, 0.4976], ["O", 0.0663, 0.3113, 0.6243], ["O", 0.3074, 0.4624, 0.97], ["O", 0.1421, 0.1207, 0.3835], ["O", 0.3836, 0.0366, 0.5184], ["Nb", 0.4076, 0.1219, 0.8861], ["O", 0.8764, 0.6088, 0.8759], ["O", 0.055, 0.9232, 0.5406], ["O", 0.5566, 0.8444, 0.949], ["O", 0.7515, 0.619, 0.7961], ["O", 0.0039, 0.9172, 0.4], ["O", 0.4178, 0.6646, 0.7711], ["O", 0.1629, 0.7426, 0.3985], ["Hf", 0.5008, 0.208, 0.4224], ["Nb", 0.5928, 0.2228, 0.8154], ["O", 0.0255, 0.006, 0.7373], ["O", 0.335, 0.8593, 0.9795], ["O", 0.7688, 0.9618, 0.9618], ["Nb", 0.4712, 0.1579, 0.5199], ["O", 0.6465, 0.5434, 0.8554], ["O", 0.2801, 0.1713, 0.622], ["Nb", 0.1101, 0.1263, 0.9301], ["O", 0.2813, 0.1121, 0.9131], ["O", 0.5644, 0.802, 0.802], ["O", 0.8633, 0.3846, 0.3844], ["Nb", 0.2466, 0.7241, 0.9391], ["O", 0.1485, 0.7353, 0.8536], ["O", 0.2338, 0.8027, 0.7493], ["Nb", 0.0026, 0.7541, 0.4148]]}, "structure_after_r2scan": {"lattice_angstrom": [[11.361, 0.0, 0.0], [0.0, 11.361, 0.0], [0.0, 0.0, 38.593]], "sites_fractional": [["Ge", 0.0385, 0.0181, 0.3691], ["Ge", 0.2472, 0.225, 0.3679], ["Ge", 0.9666, 0.4864, 0.3698], ["Ge", 0.2616, 0.7703, 0.3635], ["Ge", 0.4701, 0.973, 0.3672], ["Ge", 0.7489, 0.2881, 0.3693], ["Ge", 0.5197, 0.5211, 0.3852], ["Ge", 0.7412, 0.7225, 0.3675], ["Ge", 0.1259, 0.3766, 0.3365], ["Ge", 0.3763, 0.1193, 0.3282], ["Ge", 0.1268, 0.8817, 0.3263], ["Ge", 0.3857, 0.6152, 0.3345], ["Ge", 0.6076, 0.3961, 0.3316], ["Ge", 0.873, 0.1297, 0.3372], ["Ge", 0.6265, 0.8712, 0.3341], ["Ge", 0.8702, 0.6172, 0.3276], ["Ge", 0.9996, 0.2514, 0.2979], ["Ge", 0.2522, 0.0017, 0.2917], ["Ge", 0.9983, 0.7487, 0.2942], ["Ge", 0.2504, 0.5015, 0.2972], ["Ge", 0.5034, 0.2528, 0.2951], ["Ge", 0.7516, 0.0019, 0.2976], ["Ge", 0.4992, 0.7479, 0.2963], ["Ge", 0.7441, 0.4948, 0.293], ["Ge", 0.125, 0.125, 0.2576], ["Ge", 0.375, 0.375, 0.2576], ["Ge", 0.125, 0.625, 0.2576], ["Ge", 0.375, 0.875, 0.2576], ["Ge", 0.625, 0.125, 0.2576], ["Ge", 0.875, 0.375, 0.2576], ["Ge", 0.625, 0.625, 0.2576], ["Ge", 0.875, 0.875, 0.2576], ["Ge", 0.0, 0.0, 0.2208], ["Ge", 0.25, 0.25, 0.2208], ["Ge", 0.0, 0.5, 0.2208], ["Ge", 0.25, 0.75, 0.2208], ["Ge", 0.5, 0.0, 0.2208], ["Ge", 0.75, 0.25, 0.2208], ["Ge", 0.5, 0.5, 0.2208], ["Ge", 0.75, 0.75, 0.2208], ["Ge", 0.125, 0.375, 0.184], ["Ge", 0.375, 0.125, 0.184], ["Ge", 0.125, 0.875, 0.184], ["Ge", 0.375, 0.625, 0.184], ["Ge", 0.625, 0.375, 0.184], ["Ge", 0.875, 0.125, 0.184], ["Ge", 0.625, 0.875, 0.184], ["Ge", 0.875, 0.625, 0.184], ["Ge", 0.0, 0.25, 0.1472], ["Ge", 0.25, 0.0, 0.1472], ["Ge", 0.0, 0.75, 0.1472], ["Ge", 0.25, 0.5, 0.1472], ["Ge", 0.5, 0.25, 0.1472], ["Ge", 0.75, 0.0, 0.1472], ["Ge", 0.5, 0.75, 0.1472], ["Ge", 0.75, 0.5, 0.1472], ["Ge", 0.125, 0.125, 0.1104], ["Ge", 0.375, 0.375, 0.1104], ["Ge", 0.125, 0.625, 0.1104], ["Ge", 0.375, 0.875, 0.1104], ["Ge", 0.625, 0.125, 0.1104], ["Ge", 0.875, 0.375, 0.1104], ["Ge", 0.625, 0.625, 0.1104], ["Ge", 0.875, 0.875, 0.1104], ["Ge", 0.9997, 0.9997, 0.0725], ["Ge", 0.2524, 0.2484, 0.0738], ["Ge", 0.9934, 0.5008, 0.073], ["Ge", 0.2504, 0.7486, 0.0741], ["Ge", 0.5005, 0.9974, 0.0741], ["Ge", 0.7519, 0.251, 0.0736], ["Ge", 0.5068, 0.4988, 0.0731], ["Ge", 0.7504, 0.7486, 0.0713], ["Ge", 0.122, 0.371, 0.0387], ["Ge", 0.3776, 0.1229, 0.0375], ["Ge", 0.1222, 0.869, 0.0366], ["Ge", 0.3874, 0.633, 0.0376], ["Ge", 0.649, 0.3916, 0.0347], ["Ge", 0.8789, 0.1313, 0.0353], ["Ge", 0.6126, 0.8677, 0.035], ["Ge", 0.8571, 0.6058, 0.0324], ["Ge", 0.9891, 0.2735, 0.9983], ["Ge", 0.2667, 0.9802, 0.0038], ["Ge", 0.0141, 0.7159, 0.0022], ["Ge", 0.2382, 0.5153, 0.0081], ["Ge", 0.5281, 0.2409, 0.0078], ["Ge", 0.7242, 0.0223, 0.0048], ["Ge", 0.4716, 0.7691, 0.9894], ["Ge", 0.773, 0.4572, 0.979], ["Nb", 0.3132, 0.1085, 0.7884], ["O", 0.2475, 0.2106, 0.6875], ["Hf", 0.7416, 0.4493, 0.8969], ["O", 0.9255, 0.7017, 0.8232], ["O", 0.2312, 0.9506, 0.7076], ["O", 0.9098, 0.1485, 0.5489], ["O", 0.4203, 0.9058, 0.6558], ["O", 0.6487, 0.3041, 0.8842], ["O", 0.6489, 0.0946, 0.5238], ["O", 0.8452, 0.3792, 0.8361], ["O", 0.7127, 0.3509, 0.9482], ["O", 0.0483, 0.0581, 0.6144], ["O", 0.3819, 0.3414, 0.6328], ["Nb", 0.4834, 0.3994, 0.8695], ["Nb", 0.8057, 0.1276, 0.5105], ["Hf", 0.5583, 0.5699, 0.8064], ["Nb", 0.9922, 0.3082, 0.8673], ["O", 0.245, 0.4506, 0.8069], ["O", 0.0329, 0.6728, 0.7052], ["O", 0.1913, 0.0547, 0.9719], ["O", 0.0159, 0.2651, 0.8128], ["O", 0.4077, 0.9056, 0.8826], ["Nb", 0.0219, 0.1326, 0.7346], ["O", 0.4622, 0.8234, 0.7304], ["Nb", 0.281, 0.8066, 0.867], ["O", 0.5793, 0.0726, 0.8538], ["O", 0.0812, 0.8659, 0.7975], ["O", 0.9998, 0.9963, 0.9232], ["Nb", 0.9418, 0.6452, 0.917], ["O", 0.0205, 0.1317, 0.6866], ["O", 0.3009, 0.2647, 0.7736], ["O", 0.3267, 0.4145, 0.8862], ["O", 0.1792, 0.4866, 0.6746], ["O", 0.7951, 0.556, 0.9407], ["Nb", 0.6438, 0.9281, 0.9297], ["Nb", 0.2849, 0.3618, 0.6725], ["O", 0.7019, 0.8817, 0.887], ["O", 0.885, 0.1595, 0.7622], ["O", 0.6546, 0.2537, 0.4041], ["O", 0.9938, 0.5808, 0.4052], ["O", 0.3389, 0.7861, 0.8237], ["Nb", 0.1536, 0.9004, 0.7523], ["O", 0.4222, 0.5296, 0.8404], ["O", 0.3803, 0.4091, 0.7098], ["O", 0.3544, 0.2619, 0.3997], ["O", 0.5261, 0.4333, 0.7771], ["Nb", 0.4123, 0.7769, 0.7751], ["O", 0.5376, 0.1419, 0.6223], ["O", 0.1567, 0.0832, 0.7661], ["O", 0.3298, 0.1024, 0.8367], ["O", 0.9177, 0.407, 0.9879], ["Hf", 0.611, 0.2139, 0.9277], ["O", 0.8414, 0.7636, 0.4004], ["O", 0.5216, 0.0418, 0.9271], ["O", 0.4282, 0.2051, 0.5578], ["O", 0.8712, 0.1666, 0.8557], ["O", 0.015, 0.7708, 0.4623], ["O", 0.152, 0.6357, 0.9877], ["O", 0.4568, 0.23, 0.8995], ["O", 0.0825, 0.4415, 0.8564], ["O", 0.1891, 0.4995, 0.7456], ["O", 0.2048, 0.8136, 0.9291], ["Nb", 0.8623, 0.5477, 0.8208], ["O", 0.0283, 0.221, 0.958], ["O", 0.1211, 0.0104, 0.4705], ["O", 0.9633, 0.7708, 0.8909], ["O", 0.284, 0.7036, 0.6796], ["O", 0.1555, 0.9096, 0.8632], ["O", 0.3907, 0.6559, 0.959], ["Nb", 0.0485, 0.0705, 0.566], ["Nb", 0.4067, 0.195, 0.6078], ["O", 0.9559, 0.7305, 0.9602], ["O", 0.4837, 0.3051, 0.9664], ["O", 0.9671, 0.4978, 0.7866], ["Nb", 0.0226, 0.8215, 0.8408], ["O", 0.3183, 0.9402, 0.7755], ["O", 0.3622, 0.8719, 0.3817], ["O", 0.4838, 0.1092, 0.7789], ["O", 0.5559, 0.5308, 0.988], ["O", 0.0748, 0.2856, 0.7412], ["O", 0.8969, 0.3604, 0.9024], ["Hf", 0.2388, 0.527, 0.8537], ["O", 0.1669, 0.1554, 0.5548], ["O", 0.4851, 0.288, 0.8322], ["O", 0.7319, 0.0908, 0.9088], ["O", 0.8926, 0.9347, 0.848], ["O", 0.3114, 0.6517, 0.8924], ["O", 0.7403, 0.0765, 0.8134], ["O", 0.8036, 0.2482, 0.4839], ["Nb", 0.172, 0.6167, 0.7084], ["O", 0.6361, 0.6291, 0.3867], ["O", 0.6953, 0.2788, 0.7947], ["Nb", 0.0202, 0.9198, 0.4891], ["O", 0.0944, 0.5799, 0.9193], ["O", 0.5419, 0.4803, 0.9154], ["Nb", 0.7653, 0.026, 0.8626], ["Hf", 0.364, 0.4338, 0.7611], ["O", 0.4805, 0.2033, 0.4723], ["Nb", 0.846, 0.22, 0.807], ["O", 0.6297, 0.1388, 0.9858], ["Hf", 0.1015, 0.3931, 0.7812], ["Nb", 0.1414, 0.1477, 0.6494], ["O", 0.0905, 0.2045, 0.8889], ["Nb", 0.4569, 0.4774, 0.9566], ["O", 0.5079, 0.0436, 0.4061], ["Nb", 0.3536, 0.8486, 0.6917], ["O", 0.8722, 0.9969, 0.4853], ["O", 0.1342, 0.2939, 0.6351], ["O", 0.2876, 0.4577, 0.9672], ["O", 0.1448, 0.1199, 0.3849], ["O", 0.4163, 0.9946, 0.5142], ["Nb", 0.4005, 0.0759, 0.884], ["O", 0.8537, 0.573, 0.8756], ["O", 0.0515, 0.9278, 0.5375], ["O", 0.5692, 0.804, 0.9529], ["O", 0.7333, 0.5767, 0.7956], ["O", 0.0112, 0.9173, 0.4026], ["O", 0.3975, 0.6126, 0.7723], ["O", 0.1634, 0.735, 0.3973], ["Hf", 0.4997, 0.204, 0.4224], ["Nb", 0.5812, 0.1713, 0.8127], ["O", 0.0116, 0.956, 0.7351], ["O", 0.3676, 0.8838, 0.9837], ["O", 0.7583, 0.9534, 0.9646], ["Nb", 0.4839, 0.128, 0.5173], ["O", 0.6268, 0.5003, 0.8544], ["O", 0.2844, 0.0975, 0.6254], ["Nb", 0.1045, 0.1015, 0.9307], ["O", 0.2673, 0.078, 0.9076], ["O", 0.5524, 0.7517, 0.7975], ["O", 0.861, 0.3832, 0.3853], ["Nb", 0.2332, 0.6667, 0.9371], ["O", 0.1472, 0.6892, 0.8499], ["O", 0.2264, 0.7501, 0.7463], ["Nb", 0.0046, 0.7498, 0.4147]]}, "definitions": "The barrier for holes is the channel's valence edge less the insulator's, and that for electrons is the insulator's conduction edge less the channel's. By our own rule, the glass's valence edge passes over one filled level for every 20 anions, which in oxides usually puts it 0.2 to 0.7 eV under the highest, and with nitrogen can put it further. Its conduction edge passes over up to as many empty levels that are spread over fewer than ten atoms.", "run_times": ["r²SCAN and HSE06 on the channel's crystal in our DFT code (8 atoms): 44 s on 16 vCPUs (Intel Xeon).", "melt, quench and vibrations of the glass with PET-MAD, 6 runs (102 atoms): 2,470 to 2,648 s each on 4 vCPUs (AMD EPYC).", "r²SCAN relaxation of the glass in our DFT code, 6 runs (102 atoms): 309 to 752 s each on 16 vCPUs (AMD EPYC, Intel Xeon).", "levels of the glass in our DFT code, once with HSE06 and twice with dielectric-dependent PBE0, 6 runs (102 atoms): 361 to 757 s each on 16 vCPUs (AMD EPYC, Intel Xeon).", "melt and quench of the insulator on the channel with PET-MAD, 10 runs (223 atoms): 582 to 1,349 s each on 16 vCPUs (AMD EPYC, Intel Xeon).", "r²SCAN relaxation of the stack in our DFT code, 10 runs (223 atoms): 328 to 590 s each on 16 vCPUs (AMD EPYC, Intel Xeon)."]}